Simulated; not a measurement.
{"formula": "Ba2InGa3Al4", "space_group": "P-4m2", "property": "Bader charges", "method": {"name": "r²SCAN, with Bader's analysis of the density", "program": "our DFT code", "known_error": "In our tests on over 100 crystals, our DFT code's and VASP's mean charges of an element differed by 0.01 e in the median, and by about 0.3 e at most, in perchlorates, where our DFT code's match a calculation with all the electrons."}, "notes": ["Sites are numbered by element in the order of the structure's list, and are given only where an element's atoms differ by 0.05 e or more.", "A Bader charge is not an oxidation state: in a salt it's usually smaller, and in an alloy it also counts how the atoms share the space.", "Our own script averages the atoms' charges, and gives any maximum of the density on a bond between two like atoms of a non-metal or metalloid to those atoms.", "Electrons between the atoms, as in an electride, count as an atom's unless the density has a maximum there."], "values": {"mean_charges_e": {"Ba": 1.18, "In": -0.85, "Ga": -1.32, "Al": 0.61}, "charges_of_unlike_sites_e": {"Ga1": -0.84, "Ga2": -1.56, "Al1": 0.64, "Al2": 0.64, "Al3": 0.59}, "mean_basin_volumes_Å3": {"Ba": 26.7, "In": 29.2, "Ga": 28.4, "Al": 17.1}}, "structure": {"cell": {"a": 4.612, "c": 11.104}, "sites": [["Ba", "2g", 0, 0.5, 0.2544], ["In", "1a", 0, 0, 0], ["Ga", "1b", 0.5, 0.5, 0], ["Ga", "2g", 0, 0.5, 0.6272], ["Al", "1c", 0.5, 0.5, 0.5], ["Al", "1d", 0, 0, 0.5], ["Al", "2g", 0, 0.5, 0.8635]], "relaxed_in": "r²SCAN", "starting_structure": "a calculated one from the Alexandria database"}, "ground_state": {"method": "r²SCAN", "program": "our DFT code", "energy_above_hull_meV_per_atom": 25, "magnetic_order": "none"}, "run_times": {"this_property": ["Our DFT code, r²SCAN single point with Bader charges (10 atoms, 384 k-points): 34 s on 4 vCPUs (AMD EPYC)."]}}